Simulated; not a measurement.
{"formula": "Hf3PtCu2Zn3", "space_group": "P-62m", "property": "relaxed structure and formation energy", "method": {"name": "r²SCAN", "program": "dft", "known_error": "On alloys and other crystals with few anions or none in our tests, it missed measured formation enthalpies by 0.05 eV per atom and volumes by 1.5% on average. Its competing phases and elements may have used any of our builds. Put on one zero, their energies agreed within 0.13 meV per atom in nine of ten, but about one magnetic run in fifty ended in another state."}, "notes": ["DFT took every step of the relaxation. No distortion of lower symmetry was looked for, except any that an order of spins or orbitals brings, so the crystal may be unstable against one.", "The values with spin–orbit coupling rest on a further run, with no atom moved. All the others leave it out.", "The hull is built from a list of measured and predicted phases of these elements, in the same method. Most of those were relaxed by a learned potential and then loosely by DFT, which in a few left the potential's cell as it was.", "In our tests the cohesive energies of 22 transition metals missed by 0.4 eV per atom on average, and a compound carries its elements' errors in proportion.", "The states at the Fermi level are averaged over about 0.1 eV.", "The formation energy is relative to hcp Hf, fcc Pt, fcc Cu and hcp Zn.", "Our list of phases has no other structure of this formula, so none was compared."], "caution": "Some of these results are doubtful; see the notes after them.", "structure": {"cell": {"a": 6.846, "c": 3.59}, "sites": [["Hf", "3f", 0.4037, 0, 0], ["Pt", "1a", 0, 0, 0], ["Cu", "2d", "1/3", "2/3", 0.5], ["Zn", "3g", 0.7285, 0, 0.5]], "relaxed_in": "r²SCAN", "before_relaxation": {"source": "a calculated one from the Open Quantum Materials Database", "space_group": "P-62m", "cell": {"a": 6.875, "c": 3.596}, "sites": [["Hf", "3f", 0.4024, 0, 0], ["Pt", "1a", 0, 0, 0], ["Cu", "2d", "1/3", "2/3", 0.5], ["Zn", "3g", 0.7284, 0, 0.5]]}}, "values": {"formation_energy_eV_per_atom": -0.421, "energy_above_hull_meV_per_atom": 55, "cohesive_energy_eV_per_atom": 4.53, "band_gap_eV": 0.0, "states_at_fermi_level_per_eV_per_atom": 0.64, "unenhanced_sommerfeld_coefficient_mJ_per_K2_per_mol_of_atoms": 1.51, "density_g_per_cm3": 12.01, "volume_Å3_per_atom": 16.19, "magnetic_order": "none", "formation_energy_with_spin_orbit_eV_per_atom": -0.419, "band_gap_with_spin_orbit_eV": 0.0, "states_at_fermi_level_with_spin_orbit_per_eV_per_atom": 0.63, "dimensions_of_bonding": 3, "is_polar": false, "nearest_neighbours_Å": {"Cu–Zn": 2.52, "Pt–Zn": 2.58, "Hf–Cu": 2.75}, "neighbours": {"Hf": "4 Cu at 2.75 Å, 1 Pt at 2.76 Å, 6 Zn (2 at 2.86 and 4 at 3.03 Å) and 6 Hf (2 at 3.59 and 4 at 3.61 Å)", "Pt": "6 Zn at 2.58 Å and 3 Hf at 2.76 Å", "Cu": "3 Zn at 2.52 Å and 6 Hf at 2.75 Å", "Zn": "2 Cu at 2.52 Å, 2 Pt at 2.58 Å and 6 Hf (2 at 2.86 and 4 at 3.03 Å)"}, "shortest_distances_of_other_pairs_Å": {"Zn–Zn": 3.22, "Pt–Pt": 3.59, "Cu–Cu": 3.59}, "lowest_mixture_of_other_formulas": [{"formula": "HfCuZn", "space_group": "P-62m", "share_of_atoms": 0.5, "formation_energy_eV_per_atom": -0.256, "structure_is_from": "Alexandria"}, {"formula": "Hf3Pt2CuZn3", "space_group": "P-62m", "share_of_atoms": 0.5, "formation_energy_eV_per_atom": -0.697, "structure_is_from": "OQMD"}], "energy_above_that_mixture_meV_per_atom": 55}, "notes_on_the_results": {"notes": ["Started from a learned potential's guess instead, DFT relaxes the crystal into another form, which isn't clearly lower.", "No lower state came from starting with parallel or opposed spins."]}, "run_times": {"relaxation_and_ground_state": ["The learned potential PET-MAD, first guess at the structure, which DFT may not use (9 atoms): 16 s on 4 vCPUs (AMD EPYC).", "r²SCAN single point, 17 runs: from 15 s (9 atoms, 250 k-points, light settings) to 69 s (18 atoms, 5×5×5 k-mesh, spin-polarised, light settings) on 4 vCPUs (Intel Xeon), summing to 9.2 min.", "r²SCAN single point, 7 runs (18 atoms, spin-polarised, light settings): from 24 s to 68 s (both of those: 180 k-points) on 16 vCPUs, summing to 5.5 min.", "r²SCAN relaxation, 3 runs (9 atoms): from 27 s (128 k-points, 5 steps) to 82 s (360 k-points, 8 steps) on 4 vCPUs (Intel Xeon), summing to 2.4 min.", "r²SCAN relaxation (9 atoms, 686 k-points, 5 steps): 22 s on 16 vCPUs (Intel Xeon).", "r²SCAN single point with band energies (9 atoms, 396 k-points, bands at 148 k-points): 16 s on 16 vCPUs (Intel Xeon).", "r²SCAN single point with density of states (9 atoms, 200 k-points, 1,600-point k-mesh for the density of states): 46 s on 4 vCPUs (Intel Xeon).", "r²SCAN+SOC single point with density of states (9 atoms, 200 k-points, 1,600-point k-mesh for the density of states): 45 s on 16 vCPUs (Intel Xeon).", "Together these used 2.7 vCPU-hours."]}}